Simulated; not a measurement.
{"formula": "C14H28CoN2O12", "space_group": "P-1", "property": "effective masses", "method": {"name": "r²SCAN+U+rVV10 without spin–orbit coupling or phonons, as the bare bands' conductivity masses, averaged over each edge's carriers at 300 K", "program": "The DFT code and BoltzTraP2 26.3.1"}, "notes": ["A carrier's mass is the harmonic mean over directions.", "The distance to the next band is the least at one k-point, among the states within 0.1 eV of the edge.", "A density-of-states mass is that of one band with both spins which would hold as many carriers.", "The moments are held in their order, which a real crystal may have lost at 300 K. Another order, even of nearly the same energy, can halve or double a heavy mass.", "Values are capped at 50 mₑ. A heavier mass is only rough, and the interpolation's noise can make it far too light.", "These masses can depend strongly on the U, and with the same U two codes differed by a quarter in one of our tests. Real carriers in such a crystal may hop as small polarons, which are left out.", "Coordinates of k are in the reciprocal axes of the conventional cell.", "The remaining notes are on the crystal's structure and ground state.", "In our tests on oxides, the gap in r²SCAN with a U missed measured ones by 0.5 eV on average, and was about as often too wide as too narrow.", "r²SCAN+U+rVV10 can choose the wrong magnetic order, or give one to a crystal that really has none."], "caution": "Some of these results are doubtful; see the notes after them.", "values": {"electron_mass_mₑ": 26, "electron_masses_by_direction_mₑ": {"at 15° from [1−10]": 13, "at 10° from [011]": 40, "at 18° from [11−1]": "over 50"}, "electron_density_of_states_mass_mₑ": 15, "effective_density_of_conduction_states_at_300_K_per_cm3": 1.4e+21, "conduction_bottom_at": "near k = (0.13, 0.48, −0.03)", "distance_to_the_next_conduction_band_of_its_spin_eV": 0.0, "distance_to_the_conduction_bottom_of_the_other_spin_eV": 0.01, "hole_mass_mₑ": "over 50", "hole_masses_by_direction_mₑ": {"at 4° from c": "over 50", "at 10° from b": "over 50", "at 3° from the normal to the bc plane": "over 50"}, "hole_density_of_states_mass_mₑ": 14, "effective_density_of_valence_states_at_300_K_per_cm3": 1.3e+21, "valence_top_at": "near k = (0.06, 0.42, −0.42)", "distance_to_the_next_valence_band_of_its_spin_eV": 0.09, "distance_to_the_valence_top_of_the_other_spin_eV": 0.12}, "structure": {"cell": {"a": 6.895, "b": 7.242, "c": 11.444, "alpha": 82.96, "beta": 79.89, "gamma": 60.25}, "sites": [["N", "2i", 0.2194, 0.7259, 0.5656], ["H", "2i", 0.0232, 0.2743, 0.5167], ["H", "2i", 0.0577, 0.4643, 0.7467], ["H", "2i", 0.1011, 0.6546, 0.6915], ["H", "2i", 0.1414, 0.6513, 0.878], ["H", "2i", 0.2465, 0.5591, 0.9957], ["H", "2i", 0.2059, 0.133, 0.8475], ["H", "2i", 0.2139, 0.3059, 0.1354], ["H", "2i", 0.2776, 0.1591, 0.9697], ["H", "2i", 0.3216, 0.315, 0.3536], ["H", "2i", 0.4099, 0.877, 0.7103], ["H", "2i", 0.4499, 0.8736, 0.2583], ["H", "2i", 0.3584, 0.1834, 0.5648], ["H", "2i", 0.4699, 0.1946, 0.0781], ["H", "2i", 0.4832, 0.607, 0.727], ["Co", "1a", 0, 0, 0], ["C", "2i", 0.0771, 0.8368, 0.254], ["C", "2i", 0.123, 0.7494, 0.4697], ["C", "2i", 0.1978, 0.8045, 0.3573], ["C", "2i", 0.3869, 0.8314, 0.3451], ["C", "2i", 0.4024, 0.7505, 0.5545], ["C", "2i", 0.4912, 0.8014, 0.4439], ["C", "2i", 0.5012, 0.7263, 0.6652], ["O", "2i", 0.034, 0.6031, 0.7645], ["O", "2i", 0.1326, 0.9183, 0.1598], ["O", "2i", 0.0757, 0.2165, 0.7309], ["O", "2i", 0.1941, 0.6861, 0.9423], ["O", "2i", 0.2664, 0.059, 0.9228], ["O", "2i", 0.317, 0.3, 0.0629]], "relaxed_in": "r²SCAN+U+rVV10 (U = 2.3 eV on Co)", "starting_structure": "a measured one from the Crystallography Open Database"}, "ground_state": {"method": "r²SCAN+U+rVV10", "program": "dft", "energy_above_hull_meV_per_atom": 95, "magnetic_order": "ferromagnetic", "kind_of_order_is_decided_in_this_method": false}, "notes_on_the_results": {"notes": ["The conduction band comes within 0.02 eV of its bottom at a point near k = (0.06, 0.42, −0.42) too.", "Electrons, whose edge lies at a point near k = (0.13, 0.48, −0.03): 13.2 mₑ at 15° from [1−10], 39.5 at 10° from [011] and 72 at 18° from [11−1], with a harmonic mean of 26.1. Their band comes within 0.02 eV of that edge at a point near k = (0.06, 0.42, −0.42), where the gap counts as direct. Their density-of-states mass, that of one band with both spins which would hold as many carriers as all their valleys do, is 14.9 mₑ. At the edge's own wavevector, the next band of its spin lies 0.10 eV higher. Among the states within 0.1 eV of the edge, that vertical distance falls to zero. The other spin's edge lies about 0.01 eV higher.", "Holes, whose edge lies at a point near k = (0.06, 0.42, −0.42): 72 mₑ at 4° from c, 290 at 10° from b and 510 at 3° from the normal to the bc plane, with a harmonic mean of 160. Their density-of-states mass, that of one band with both spins which would hold as many carriers as all their valleys do, is 14.1 mₑ. At the edge's own wavevector, the next band of its spin lies 0.11 eV lower. Among the states within 0.1 eV of the edge, that vertical distance falls to about 0.09 eV. The other spin's edge lies about 0.12 eV lower.", "The remaining notes are on the crystal's structure and ground state.", "Its volume ends 8% smaller than in the measured structure from which it began. The calculation leaves out thermal and zero-point expansion.", "The lowest calculated mixture of competing phases rests on the fitted energy of Co, with which that metal's compounds are usually off by 0.1 eV for each of its atoms, and seldom by over 0.3. Alloys and other metal-rich compounds of Co are left out in r²SCAN+U+rVV10, and one of them might lower the mixture.", "The magnetic order is undecided, since the lowest states are too close to rank with confidence."], "on_the_method": {"known_error": "We have no test on magnets or on crystals of molecules or on bands as narrow as its electrons' and holes', whose masses depend strongly on the functional and the U, and whose real carriers often hop as small polarons."}}, "run_times": {"this_property": ["r²SCAN+U+rVV10 single point with band energies, 6 runs (57 atoms, 90 k-points, spin-polarised): from 30 s (bands at 2 k-points) to 1.7 min (bands at 27 k-points) on 16 vCPUs, summing to 8.3 min.", "BoltzTraP2, band interpolation and Boltzmann transport (57 atoms, 10 bands, 349 irreducible k-points): 5 s on 4 vCPUs (AMD EPYC).", "Together these used 2.2 vCPU-hours."]}}